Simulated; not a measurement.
{"formula": "BaHo2PdO5", "space_group": "P4/mbm", "property": "Bader charges", "method": {"name": "r²SCAN, with Bader's analysis of the density", "program": "our DFT code", "known_error": "In our tests on ten compounds of lanthanides with 4f in the core, our DFT code's charge on the lanthanide was 0.03 to 0.08 e higher than VASP's, and no other element's differed by more."}, "notes": ["Sites are numbered by element in the order of the structure's list, and are given only where an element's atoms differ by 0.05 e or more.", "A Bader charge is not an oxidation state: in a salt it's usually smaller, and in an alloy it also counts how the atoms share the space.", "Our own script averages the atoms' charges, and gives any maximum of the density on a bond between two like atoms of a non-metal or metalloid to those atoms.", "The remaining notes are on the crystal's structure and ground state.", "Ho is calculated as trivalent, with its 4f electrons held in the core, so their moment and levels are left out. Its PAW file is pslibrary's, regenerated with an added f projector that was set by agreement with VASP.", "The gap in r²SCAN is usually too narrow, but the 4f levels that are left out, above all Pr's and Tb's, can really lie inside a wide gap, and make the real one narrower still."], "structure": {"cell": {"a": 6.48, "c": 5.847}, "sites": [["Ba", "2a", 0, 0, 0], ["Ho", "4h", 0.1731, 0.6731, 0.5], ["Pd", "2d", 0, 0.5, 0], ["O", "2b", 0, 0, 0.5], ["O", "8k", 0.3592, 0.8592, 0.2603]], "relaxed_in": "r²SCAN", "starting_structure": "a measured one from the Crystallography Open Database"}, "values": {"mean_charges_e": {"Ba": 1.53, "Ho": 2.16, "Pd": 0.74, "O": -1.32}, "charges_of_unlike_sites_e": {"O1": -1.44, "O2": -1.29}, "mean_basin_volumes_Å3": {"Ba": 21.8, "Ho": 12.4, "Pd": 15.7, "O": 12.1}}, "ground_state": {"method": "r²SCAN", "program": "our DFT code", "energy_above_hull_meV_per_atom": 3, "magnetic_order_without_4f_moments": "none"}, "run_times": {"this_property": ["Our DFT code, r²SCAN single point with Bader charges (18 atoms, 144 k-points): 26 s on 4 vCPUs (AMD EPYC)."]}}